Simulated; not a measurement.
{"formula": "ScMgPd14", "space_group": "P4/mmm", "property": "optical response and colour of a metal", "method": {"name": "r²SCAN", "program": "dft", "known_error": "In our tests on 21 metals, its reflectance near 633 nm missed the measured one by 4 percentage points in the median, but by 19 to 28 in copper, TiN and AuAl₂, and in an earlier test by 38 in VN."}, "notes": ["The spectrum is that of independent particles, without local fields or spin–orbit coupling. The free electrons' damping isn't calculated, but taken as 0.1 eV. The transitions between bands are smeared by 0.1 eV, and their lifetimes, which would smooth peaks and dips, are left out.", "A reflectance is a flat surface's at normal incidence, and the colour is that of its mirror reflection in daylight. They and ε are means over polarisations. The film is free-standing and has that mean ε, and the sunlight is AM1.5G. The sphere is far smaller than the wavelength, and a value for a range is a mean over photon energy.", "The lowest plasmon is taken as the first energy at which ε₁ rises through zero with an ε₂ under 2, or under 5 if that zero is sharp. The strongest peak of energy loss can lie far higher."], "values": {"unscreened_plasma_energy_of_free_electrons_eV": 4.51, "least_unscreened_plasma_energy_over_polarisations_eV": 3.93, "polarisation_of_plasmon_and_onset": "across c", "lowest_plasmon_eV": 7.85, "interband_onset_eV": null, "reflectance_percent": {"450 nm": 58, "550 nm": 62, "633 nm": 65, "650 nm": 65}, "permittivity_at_633_nm": {"ε1": -9.7, "ε2": 20}, "interband_ε2": {"0.5 eV": 86, "0.75 eV": 61, "1 eV": 50, "1.25 eV": 38, "1.5 eV": 26, "2 eV": 20, "3 eV": 13, "5 eV": 5.6}, "plasmonic_quality_−ε1/ε2_at_633_nm": 0.48, "colour_CIELAB": {"L*": 83, "a*": 1, "b*": 4, "C*": 4}, "sunlight_absorbed_by_an_opaque_piece_percent": 32, "daylight_through_a_10_nm_film_percent": 24, "width_of_hyperbolic_range_eV": 0.0, "absorption_of_a_small_sphere_in_water_um2_per_um3": {"400 to 700 nm": 16, "700 to 1350 nm": 3.8}, "mean_interband_ε2_from_800_to_2500_nm": 49}, "structure": {"cell": {"a": 5.548, "c": 7.887}, "sites": [["Sc", "1a", 0, 0, 0], ["Mg", "1c", 0.5, 0.5, 0], ["Pd", "1b", 0, 0, 0.5], ["Pd", "1d", 0.5, 0.5, 0.5], ["Pd", "2e", 0, 0.5, 0.5], ["Pd", "2f", 0, 0.5, 0], ["Pd", "8r", 0.2498, 0.2498, 0.2493]], "relaxed_in": "r²SCAN", "starting_structure": "a calculated one from the Alexandria database"}, "ground_state": {"method": "r²SCAN", "program": "dft", "energy_above_hull_meV_per_atom": 18, "magnetic_order": "none"}, "notes_on_the_results": {"notes": ["The free electrons' plasma energy is 4.51 eV (4.8 across c and 3.9 along c). The plasmon is given for light polarised across c, where the crystal conducts best. With the transitions between bands, the lowest plasmon lies at 7.85 eV, where that polarisation's ε₁ rises through zero and ε₂, with the free electrons' part, is 1.9. By axis, the lowest plasmons are: 7.85 eV across c and 7.94 eV along c.", "For light polarised across c, the ε₂ of the transitions between bands is already over 1 at 0.3 eV, the lowest energy that is looked at, so no onset is given. A clear window, in which it stays under 1 just above the plasmon, is looked for only where the plasmon lies under 5 eV.", "The absorption of a small sphere of it in water has no strong, clear peak between 0.5 and 5 eV, but rises to 96 μm² per μm³ by 5 eV. The sphere's plasmon needs ε₁ near −3.5 and a small ε₂.", "From 7.85 eV to 7.93 eV, ε₁ is negative for one polarisation and positive for another. But to count as hyperbolic it has to be larger in size than ε₂ in both, and no such range is 0.05 eV wide. Within that stretch it comes nearest at 7.89 eV, where ε is 0.05 + 1.9i across c and −0.04 + 1.9i along c."]}, "run_times": {"this_property": ["r²SCAN single point with independent-particle optics (16 atoms, 256 k-points, 287 bands, k·p interpolation between the k-points): 10 min on 4 vCPUs (Intel Xeon)."]}}